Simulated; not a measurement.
{"material": "amorphous Si₅₇Al₂₆Zr₁₁B₆ oxynitride with 45% N", "nominal_atomic_percent": {"Al": 10.39, "B": 2.4, "N": 27.01, "O": 33.02, "Si": 22.78, "Zr": 4.4}, "how_its_cells_were_made": "The learned potential PET-MAD-S 1.6 cooled 6 melts of about 100 atoms (starting temperature 4000 to 4500 K) at 110 to 120 K/ps, with its pressure corrected to DFT's, to 45% of their starting temperature, and then to 300 K in a few ps. VASP, in r²SCAN+rVV10 without spin, then relaxed each glass's atoms and volume at 0 K. Springs kept the hot anions from pairing. So fast a quench leaves more disorder than a real glass has, and the composition may really crystallise or unmix.", "caution": "Some of these results are doubtful; see the notes after them.", "cells": 6, "density": {"method": "The volume that VASP's r²SCAN+rVV10 gave after the learned potential's quench.", "known_error": "It was 4% from the measured density (root mean square) in 45 oxide glasses and dense films.", "g_per_cm3": 3.14}, "thermal_conductivity": {"method": "Calculated by the harmonic theory of Allen and Feldman, in r²SCAN+rVV10 without spin, by our plane-wave PAW DFT code. That relaxed each cell's atoms again at its volume, to 0.003 eV/Å, and found its force constants by perturbation theory, at 500 eV and Γ. They were interpolated to 4×4×4 wavevectors, with the long-ranged forces of the Born charges. A mode's diffusivity sums its couplings to the others by the heat flux, and we gave that sum's delta function a Gaussian's standard deviation of 1.6 meV, which is four spacings of the lower half of the modes. The modes have Bose–Einstein statistics, and the structure is frozen at every temperature. Anharmonicity, the long free paths of sound waves, any electrons' heat and a film's interfaces are left out.", "known_error": "It usually reads low, and it failed its check on films. For about 55 bulk oxide glasses at room temperature, it gave a median 0.8 of the measured value, and 0.65 to 1.1 for eight in ten. About a quarter of those were measured as diffusivities, which we multiplied by our own heat capacities. For 19 oxide and nitride films the median was 0.8 too, but that range was 0.5 to 1.6, and it predicted the changes between one laboratory's films no better than assuming none. In–Zn and In–Ga–Zn oxides read 0.45 to 0.75, and no oxide of Hf or Zr could be checked. Other temperatures are nearly unchecked, and the cold values can be much lower still, as Si₃N₄'s was at 100 K.", "numerical_tests": "In tests on three to fourteen oxide cells each, other k-points, a higher cutoff or HSE06 moved the value at 300 K by under 2%. Twice the atoms moved Al₂O₃'s by 2%, and SiO₂'s by −1 ± 8%. VASP's force constants, with our own sum, agreed within 3% in two cells.", "cautions": ["Some of these results are doubtful; see the notes after them."], "at_300_k_w_per_m_k": 1.04, "its_standard_error_over_the_cells": 0.02, "by_cell_at_300_k_w_per_m_k": {"1": 1.05, "2": 0.988, "3": 0.984, "4": 1.1, "5": 1.05, "6": 1.09}, "thermal_diffusivity_at_300_k_mm2_per_s": 0.5, "by_temperature_w_per_m_k": {"100 K": 0.433, "150 K": 0.657, "200 K": 0.824, "250 K": 0.949, "300 K": 1.04, "400 K": 1.17, "500 K": 1.25, "600 K": 1.3}, "notes_on_the_results": {"cautions": ["In cell 5, halving or doubling the Gaussian changes the value at 100 K by 12%."]}}, "minimum_thermal_conductivity": {"method": "Cahill and Pohl's formula, for comparison, with the speeds of sound from Voigt's averages of VASP's r²SCAN+rVV10 elastic constants. For those a learned potential proposed how the ions follow a strain.", "known_error": "For about 75 oxides and nitrides, the value at 300 K was a median 1.0 times the measured one, and 0.7 to 1.6 for eight in ten. Such cells' Young's moduli average about a fifth under the measured ones, so the speeds are probably a tenth low.", "longitudinal_and_transverse_speeds_km_per_s": [7.78, 4.38], "at_300_k_w_per_m_k": 1.4, "at_high_temperature_w_per_m_k": 1.8}, "thermodynamics": {"method": "Our harmonic sums over the same r²SCAN+rVV10 modes of our DFT code, at constant volume.", "known_error": "They weren't checked against measurements. They leave out anharmonicity, expansion, the glass transition and the configurational entropy.", "heat_capacity_j_per_g_k": {"100 K": 0.199, "150 K": 0.342, "200 K": 0.468, "250 K": 0.575, "300 K": 0.664, "400 K": 0.796, "500 K": 0.881, "600 K": 0.938}, "vibrational_entropy_at_300_k_j_per_k_and_mole_of_atoms": 12.6, "zero_point_energy_mev_per_atom": 102.0}, "vibrations": {"method": "Our sums over the same harmonic r²SCAN+rVV10 modes and Allen–Feldman diffusivities of our DFT code, with the cells pooled. A participation ratio is 1 where all atoms share a mode's energy equally.", "known_error": "They weren't checked against measurements. In four cells of various glasses, VASP's wavenumbers agreed within about 5 cm⁻¹ (root mean square). So small a cell describes the lowest band poorly, and overstates a localised mode's participation ratio.", "columns": ["per cent of the modes", "their mean diffusivity in mm²/s", "per cent of the conductivity at 300 K", "their mean participation ratio at Γ", "per cent of the infrared intensity at Γ, by the Born charges of every cell"], "by_wavenumber_per_cm": {"0 to 100": [2.7, 1.22, 10.8, 0.23, 0.2], "100 to 200": [10.5, 0.699, 23.4, 0.37, 1.3], "200 to 300": [13.5, 0.567, 22.7, 0.44, 2.7], "300 to 400": [12.9, 0.491, 16.9, 0.45, 4.7], "400 to 500": [11.4, 0.417, 11.0, 0.46, 8.6], "500 to 600": [9.3, 0.353, 6.4, 0.38, 8.1], "600 to 700": [8.2, 0.267, 3.5, 0.32, 8.6], "700 to 800": [7.7, 0.207, 2.0, 0.24, 13.8], "800 to 900": [7.1, 0.211, 1.5, 0.2, 15.3], "900 to 1000": [6.8, 0.199, 1.0, 0.16, 15.7], "1000 to 1100": [5.7, 0.246, 0.8, 0.16, 12.2], "1100 to 1200": [3.1, 0.202, 0.3, 0.08, 5.0], "1200 to 1300": [0.5, 0.065, 0.0, 0.03, 1.3], "1300 to 1400": [0.5, 0.063, 0.0, 0.03, 1.8], "1400 to 1500": [0.2, 0.055, 0.0, 0.02, 0.5], "1800 to 1900": [0.1, 0.019, 0.0, 0.02, 0.3]}}, "dielectric_response": {"method": "Perturbation theory in r²SCAN+rVV10 by our DFT code, on a shifted 2×2×2 mesh, with the ions' part from the harmonic modes at Γ. One soft mode can dominate that part in a cell, so these are medians over every cell.", "known_error": "These weren't themselves checked against measurements. In 356 oxide cells both constants were a median 2% above those of a method in VASP, whose static constant erred by about 25% against measured oxides. That one was 1.6 to 1.8 times too high for five of nine films with much La or Zr, and only 0.4 to 0.6 of the four highest measured constants, those of Nb₂O₅, SrTa₂O₆, LaLuO₃ and a bismuth borate.", "electronic_dielectric_constant": 3.43, "static_dielectric_constant": 8.64, "mean_born_charges_e": {"Al": 2.79, "B": 2.12, "N": -2.31, "O": -1.98, "Si": 3.28, "Zr": 4.44}}, "notes_on_the_results": {"caution": ["In these cells, as last relaxed in r²SCAN+rVV10 by our DFT code, boron has only two neighbours within 2 Å at 1 of 14 sites. The learned potential's fast quench often leaves such atoms, which a real glass needn't have. In r²SCAN+rVV10, cells with them typically have a harmonic mode at 1,800 to 2,100 cm⁻¹, which cells without them lack."]}, "run_times": ["r²SCAN+rVV10 relaxation, perturbation theory with a field and Allen–Feldman sums in our DFT code, 6 runs (100 to 103 atoms): 353 to 394 s each on 16 vCPUs (AMD EPYC)."]}